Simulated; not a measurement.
{"formula": "CuPt2RhO6", "space_group": "Cmmm", "property": "Bader charges", "method": {"name": "r²SCAN+U (U = 3 eV on Cu), with Bader's analysis of the density", "program": "our DFT code", "known_error": "In our tests on over 100 crystals, our DFT code's and VASP's mean charges of an element differed by 0.01 e in the median, and by about 0.3 e at most, in perchlorates, where our DFT code's match a calculation with all the electrons."}, "notes": ["A Bader charge is not an oxidation state: in a salt it's usually smaller, and in an alloy it also counts how the atoms share the space.", "Our own script averages the atoms' charges, and gives any maximum of the density on a bond between two like atoms of a non-metal or metalloid to those atoms.", "Electrons between the atoms, as in an electride, count as an atom's unless the density has a maximum there.", "The values leave out spin–orbit coupling.", "The remaining notes are on the crystal's structure and ground state.", "The magnetic orders were compared without spin–orbit coupling, which is strong on Rh, and can change which is lowest.", "r²SCAN+U can choose the wrong magnetic order, or give one to a crystal that really has none."], "caution": "The crystal's structure or ground state is in some doubt; see the notes after the results.", "structure": {"cell": {"a": 7.116, "b": 10.037, "c": 3.109}, "sites": [["Cu", "2a", 0, 0, 0], ["Pt", "4f", 0.25, 0.25, 0.5], ["Rh", "2b", 0.5, 0, 0], ["O", "4j", 0, 0.1449, 0.5], ["O", "8p", 0.2002, 0.3699, 0]], "relaxed_in": "r²SCAN+U (U = 3 eV on Cu)", "starting_structure": "a calculated one from the Open Quantum Materials Database"}, "values": {"mean_charges_e": {"Cu": 1.18, "Pt": 1.6, "Rh": 1.11, "O": -0.92}, "mean_basin_volumes_Å3": {"Cu": 10.1, "Pt": 12.9, "Rh": 15.0, "O": 10.0}}, "ground_state": {"method": "r²SCAN+U", "program": "our DFT code", "energy_above_hull_meV_per_atom": 81, "magnetic_order": "ferromagnetic", "kind_of_order_is_decided_in_this_method": false}, "notes_on_the_results": {"notes": ["The remaining notes are on the crystal's structure and ground state.", "The magnetic order is undecided, since the lowest states are too close to rank with confidence.", "The crystal comes out as a metal with its U, which suits insulators: a U favours moments, and an order of charges or orbitals that would open a gap can be missed."]}, "run_times": {"this_property": ["Our DFT code, r²SCAN+U single point with Bader charges (10 atoms, 768 k-points, spin-polarised): 34 s on 16 vCPUs (AMD EPYC)."]}}